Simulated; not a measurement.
{"formula": "YbMnO3", "space_group": "Pnma", "property": "a calculation that gave no result", "of": {"calculation": "the spins' linear response", "settings": {"transition": "Curie", "functional": "r2SCAN"}}, "method": {"name": "the spins' linear response, for the crystal as relaxed in r²SCAN+U (U = 1.7 eV on Mn)", "program": "dft"}, "notes": ["The remaining notes are on the crystal's structure and ground state.", "A real form can lie above another if it is made at high pressure or temperature. DFT can also misrank two forms, as r²SCAN puts rutile above anatase, and hcp Co above bcc.", "r²SCAN binds trivalent Yb too weakly, by about 0.6 eV for each Yb atom beyond its usual error, and divalent YbCl₂ by 0.4, in our tests against measurement. It also puts Yb's filled 4f levels too high, which narrows the gap of a compound of divalent Yb or closes it.", "r²SCAN+U can choose the wrong magnetic order, or give one to a crystal that really has none."], "caution": "The crystal's structure or ground state is in some doubt; see the notes after the results.", "structure": {"cell": {"a": 5.637, "b": 7.425, "c": 5.234}, "sites": [["Yb", "4c", 0.0755, 0.25, 0.4799], ["Mn", "4a", 0, 0, 0], ["O", "4c", 0.4638, 0.25, 0.6114], ["O", "8d", 0.1865, 0.5554, 0.7007]], "relaxed_in": "r²SCAN+U (U = 1.7 eV on Mn)", "starting_structure": "a measured one from the Crystallography Open Database"}, "ground_state": {"method": "r²SCAN+U", "program": "dft", "energy_above_hull_meV_per_atom": 25, "magnetic_order": "ferrimagnetic", "kind_of_order_is_decided_in_this_method": false}, "notes_on_the_results": {"notes": ["The calculation in r²SCAN gave no ordering temperature. The response leaves out the U with which the crystal was relaxed. In this calculation the order doesn't hold, since some of its spins turn over or die, so there are no values.", "The remaining notes are on the crystal's structure and ground state.", "The crystal lies 25 meV per atom above another structure of this formula, a measured one (COD 2200581) in space group P6_3cm.", "The magnetic order is undecided, since the lowest states are too close to rank with confidence.", "The crystal comes out as a metal with its U, which suits insulators: a U favours moments, and an order of charges or orbitals that would open a gap can be missed."]}, "run_times": {"this_calculation": ["r²SCAN single point (20 atoms, 72 k-points, spin-polarised, light settings): 2.8 min on 16 vCPUs (AMD EPYC)."]}}